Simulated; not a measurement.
{"material": "amorphous SiO₂/largely crystalline HfO₂ with an oxide layer of 75% Ge and 25% Ti", "family": "dipole layers between amorphous silica and largely crystalline hafnia", "design": {"dopant": "Ge", "codopant": "Ti", "share": 25}, "added_cations_1e14_per_cm2": {"Ge": 5.44, "Ti": 1.81}, "method": "Learned potentials made this structure. NEP89 quenched the two films, and PET-MAD relaxed them, and then, with every mass set to 25 u, melted the middle of the stack at 5000 K, held it at 3200 K for 4.5 ps, cooled it to 1400 K in 9 ps and then to 100 K, and relaxed it. r²SCAN at 500 eV (PAW, Γ point, dipole correction) then relaxed it for up to 12 steps, towards 0.12 eV/Å. Atoms tagged 0 stayed where the potentials put them, and those tagged 2 moved as one body. The undoped stacks' and crystalline oxides' values were calculated beforehand in the DFT code, with the same PAW files. A threshold shift is the vacuum step of a blank, which is the same stack with a layer of HfO₂, less this stack's.", "check_against_measurements": "This method missed its check: for six elements, differences between mean shifts were 0.32 V off, where 0.25 was allowed and predicting no change gives 0.44. That supports a large change's direction, and not its size. The other quantities are unchecked. No measured shift was compared for Ge. Measured with Ti alone, in other stacks: about +0.25 V for 1 nm of its oxide (Maeng et al., Applied Physics Letters 96, 082905, 2010).", "limits": "There is no silicon channel, gate metal or fixed charge, and the layer was put at the interface by hand. The potentials have no explicit long-range electrostatics. PET-MAD's energies favour large dipoles more than r²SCAN's do, so it probably exaggerates differences between layers. The slab's free faces can set its gap. The melt's height is fixed by an assumed volume for each oxide, which the added thickness mostly repeats.", "note": "This is one small glass. Its step scatters from glass to glass by 0.6 to 1.2 V, depending on the layer, so only the mean of many is a prediction. A state's shares are as the DFT code divides it among the atoms, and another division would give other shares.", "zero_of_the_shifts": "The blank only adds HfO₂ to HfO₂, which should shift nothing, yet its vacuum step lies 0.26 ± 0.05 V from that of the stack with no layer, for an unknown cause. So the zero of these shifts is unsure by about that much, and those from the blank were mostly more negative than the measured ones. This layer's mean shift is negative from the blank and positive from the stack with no layer, so the calculation doesn't show which way it moves a threshold.", "threshold_shift_of_all_cells_V": {"mean": -0.03, "standard_error": 0.064, "cells": 124, "mean_from_the_stack_with_no_layer": 0.237}, "r2SCAN": {"vacuum_step_hafnia_less_silica_eV": -3.361, "slab_gap_eV": 1.667, "highest_filled_state_shares": {"O": 0.95, "Si": 0.05, "Hf": 0.0, "Ti": 0.0, "Ge": 0.0}, "lowest_empty_state_shares": {"O": 0.28, "Si": 0.01, "Hf": 0.02, "Ti": 0.62, "Ge": 0.07}, "threshold_shift_V": 2.27, "largest_force_left_eV_per_angstrom": 0.079, "dopants": {"Ge": {"effective_coordination_number": 4.11, "oxygen_bond_angstrom": 1.774, "share_of_its_oxygens_on_Si": 0.21, "share_of_its_oxygens_on_Hf": 0.71}, "Ti": {"effective_coordination_number": 3.68, "oxygen_bond_angstrom": 1.816, "share_of_its_oxygens_on_Si": 0.25, "share_of_its_oxygens_on_Hf": 0.62}}, "Si_O_Si_bridges": 44, "oxygens_on_one_Si": 9, "O_O_bonds": 0}, "structure_from_the_learned_potentials": {"cell_angstrom": [10.5, 10.5, 29.0], "elements": "O O O Si O O Si Si O O O O O O Si O O Si Si O O O Si O O Si Si Si Si O O O Si Si O O O O O O O O O Si O Si O O O O O O Si Si Si O Si O Si O Si O O Si O Si Si O O O O O O O Hf Hf O O O Hf O O O Hf O Hf Hf O O O O Hf O Hf O O Hf O Hf O Hf O O Hf O Hf O O O O O O Hf O O O O Hf Hf Hf O O O O O Hf O Hf O O O Hf Hf Hf O O Hf O Hf O O O O O O Ti O O O Ti O Ge O O Ge Ge O O Ge O O Ge Ge O O O O O", "tags": "010101000100110001111001111100000010100001110011001100111000000011110011212111122111122221111111211112222122122221112211222111121211211221221121111111111111111111111111", "positions_angstrom": [[1.491, 1.993, 8.726], [1.974, 3.605, 10.464], [9.067, 2.102, 5.221], [3.372, 10.472, 10.623], [9.126, 8.83, 7.378], [0.858, 6.001, 11.496], [10.117, 4.784, 8.102], [3.852, 3.66, 6.39], [1.049, 8.034, 7.445], [4.142, 9.044, 10.219], [8.272, 7.332, 5.378], [5.706, 0.946, 7.948], [7.394, 2.118, 9.682], [10.474, 10.237, 8.837], [5.2, 6.271, 7.004], [8.322, 10.027, 5.183], [3.523, 3.583, 7.95], [0.774, 0.897, 9.634], [0.841, 6.804, 12.924], [0.152, 3.835, 12.353], [8.571, 8.605, 11.922], [2.605, 4.09, 5.477], [10.39, 8.672, 8.381], [1.76, 10.401, 10.514], [9.848, 6.862, 13.54], [7.373, 2.068, 11.297], [7.578, 9.771, 11.327], [0.402, 3.491, 10.737], [1.323, 4.971, 5.852], [8.034, 4.657, 5.574], [4.728, 7.453, 5.998], [4.507, 6.543, 8.452], [7.152, 0.854, 8.699], [3.943, 8.838, 6.294], [2.427, 7.228, 9.767], [4.949, 4.838, 6.3], [10.099, 4.492, 9.69], [9.481, 3.463, 7.398], [6.614, 1.457, 5.502], [8.233, 0.871, 7.48], [0.058, 4.29, 5.112], [7.319, 10.012, 9.712], [3.544, 8.422, 15.809], [3.739, 7.874, 9.104], [1.112, 4.947, 7.48], [1.286, 8.006, 5.832], [10.378, 1.907, 10.608], [3.737, 1.33, 9.842], [4.82, 10.1, 5.867], [6.773, 6.34, 7.265], [8.094, 3.332, 11.983], [10.368, 7.776, 9.724], [9.26, 3.594, 5.781], [5.319, 1.043, 6.357], [3.033, 2.85, 9.395], [1.251, 8.205, 12.127], [4.788, 3.326, 11.816], [9.29, 6.03, 7.463], [9.034, 8.709, 5.754], [0.013, 8.662, 5.104], [8.076, 6.075, 6.381], [2.578, 8.879, 5.444], [1.52, 6.485, 5.355], [8.101, 0.973, 5.857], [1.954, 6.3, 14.004], [1.126, 7.389, 10.67], [8.543, 7.832, 13.375], [8.643, 8.939, 14.607], [3.565, 8.89, 7.873], [4.25, 2.17, 5.961], [4.319, 3.652, 10.343], [8.073, 0.714, 11.861], [6.86, 5.417, 23.189], [5.142, 10.381, 14.67], [4.148, 5.654, 23.289], [6.422, 6.77, 17.633], [4.761, 5.895, 15.407], [7.917, 3.133, 17.266], [10.022, 3.335, 19.143], [4.265, 1.752, 23.329], [8.172, 0.303, 23.331], [2.514, 0.801, 15.176], [2.376, 3.324, 15.132], [9.459, 8.84, 19.469], [4.098, 10.221, 17.563], [6.93, 7.345, 22.503], [1.366, 3.61, 21.72], [5.227, 7.367, 23.722], [10.446, 3.535, 23.308], [6.225, 9.361, 12.098], [7.524, 4.023, 20.085], [0.796, 2.012, 15.457], [4.593, 3.42, 19.943], [0.982, 4.204, 17.842], [8.207, 1.435, 21.013], [9.215, 8.659, 17.489], [9.523, 9.125, 23.124], [2.904, 4.991, 17.459], [3.841, 5.244, 19.485], [0.398, 10.081, 20.059], [0.403, 1.412, 19.147], [7.989, 8.103, 23.896], [8.276, 6.227, 21.358], [9.139, 5.154, 22.883], [5.656, 2.001, 21.896], [4.256, 1.71, 18.968], [2.679, 2.161, 22.247], [4.859, 5.442, 21.474], [1.835, 8.883, 18.194], [2.294, 5.067, 22.726], [2.943, 0.044, 23.488], [8.448, 9.058, 21.414], [6.35, 3.923, 21.741], [6.141, 1.079, 19.318], [3.275, 9.487, 21.14], [2.484, 1.09, 19.741], [10.222, 6.814, 23.369], [4.138, 8.981, 22.958], [6.458, 5.18, 14.2], [2.01, 9.69, 16.417], [4.596, 3.702, 23.804], [5.456, 0.062, 23.449], [7.984, 3.342, 22.787], [7.786, 6.955, 18.978], [10.371, 7.192, 19.956], [9.109, 5.504, 19.66], [9.772, 5.42, 17.688], [9.35, 1.846, 22.666], [9.106, 0.711, 18.621], [0.171, 0.397, 23.276], [4.705, 7.225, 18.789], [7.822, 2.186, 19.031], [6.792, 0.162, 21.823], [3.29, 8.496, 19.402], [2.639, 6.837, 20.306], [2.842, 7.395, 23.184], [1.652, 0.265, 21.755], [5.19, 3.506, 15.177], [1.258, 6.872, 21.977], [5.763, 8.816, 21.556], [0.344, 1.895, 21.188], [10.453, 5.087, 21.304], [0.8, 8.841, 22.092], [5.398, 4.973, 17.939], [4.319, 7.907, 13.341], [3.71, 2.296, 14.632], [1.3, 2.228, 17.512], [0.838, 8.378, 15.511], [9.866, 1.866, 14.114], [3.51, 6.989, 14.599], [0.135, 0.182, 16.255], [4.842, 9.576, 13.055], [5.86, 2.081, 11.838], [3.681, 0.044, 12.256], [8.733, 4.409, 16.385], [4.413, 4.245, 16.642], [3.702, 2.716, 12.921], [4.126, 2.552, 17.214], [9.29, 3.242, 13.239], [7.434, 5.66, 16.211], [5.506, 4.588, 12.611], [9.772, 9.087, 15.921], [4.989, 9.498, 16.211], [7.248, 6.877, 13.575], [1.992, 4.237, 19.777], [6.295, 8.499, 16.637], [8.322, 4.171, 14.48], [10.423, 3.82, 16.029]]}, "structure_after_r2SCAN": {"cell_angstrom": [10.5, 10.5, 29.0], "elements": "O O O Si O O Si Si O O O O O O Si O O Si Si O O O Si O O Si Si Si Si O O O Si Si O O O O O O O O O Si O Si O O O O O O Si Si Si O Si O Si O Si O O Si O Si Si O O O O O O O Hf Hf O O O Hf O O O Hf O Hf Hf O O O O Hf O Hf O O Hf O Hf O Hf O O Hf O Hf O O O O O O Hf O O O O Hf Hf Hf O O O O O Hf O Hf O O O Hf Hf Hf O O Hf O Hf O O O O O O Ti O O O Ti O Ge O O Ge Ge O O Ge O O Ge Ge O O O O O", "tags": "010101000100110001111001111100000010100001110011001100111000000011110011212111122111122221111111211112222122122221112211222111121211211221221121111111111111111111111111", "positions_angstrom": [[1.491, 1.993, 8.726], [1.977, 3.603, 10.463], [9.067, 2.102, 5.221], [3.375, 10.493, 10.548], [9.126, 8.83, 7.378], [0.838, 6.051, 11.519], [10.117, 4.784, 8.102], [3.852, 3.66, 6.39], [1.049, 8.034, 7.445], [4.175, 9.069, 10.209], [8.272, 7.332, 5.378], [5.706, 0.946, 7.948], [7.339, 2.151, 9.643], [10.454, 10.24, 8.835], [5.2, 6.271, 7.004], [8.322, 10.027, 5.183], [3.523, 3.583, 7.95], [0.763, 0.895, 9.615], [0.768, 6.886, 12.92], [0.132, 3.837, 12.33], [8.59, 8.677, 11.824], [2.605, 4.09, 5.477], [10.39, 8.672, 8.381], [1.767, 10.392, 10.467], [9.763, 6.937, 13.511], [7.323, 2.14, 11.245], [7.589, 9.852, 11.302], [0.403, 3.483, 10.712], [1.323, 4.971, 5.852], [8.034, 4.657, 5.574], [4.728, 7.453, 5.998], [4.507, 6.543, 8.452], [7.152, 0.854, 8.699], [3.943, 8.838, 6.294], [2.453, 7.265, 9.813], [4.949, 4.838, 6.3], [10.098, 4.496, 9.692], [9.481, 3.463, 7.398], [6.614, 1.457, 5.502], [8.233, 0.871, 7.48], [0.058, 4.29, 5.112], [7.308, 10.034, 9.704], [3.422, 8.57, 15.681], [3.756, 7.88, 9.102], [1.112, 4.947, 7.48], [1.286, 8.006, 5.832], [10.385, 1.898, 10.608], [3.744, 1.345, 9.778], [4.82, 10.1, 5.867], [6.773, 6.34, 7.265], [8.054, 3.446, 11.834], [10.373, 7.782, 9.726], [9.26, 3.594, 5.781], [5.319, 1.043, 6.357], [3.02, 2.856, 9.361], [1.207, 8.273, 12.128], [4.752, 3.398, 11.748], [9.29, 6.03, 7.463], [9.034, 8.709, 5.754], [0.013, 8.662, 5.104], [8.076, 6.075, 6.381], [2.578, 8.879, 5.444], [1.52, 6.485, 5.355], [8.101, 0.973, 5.857], [1.87, 6.4, 14.019], [1.128, 7.427, 10.676], [8.479, 7.92, 13.268], [8.513, 9.071, 14.46], [3.565, 8.89, 7.873], [4.25, 2.17, 5.961], [4.315, 3.668, 10.268], [8.049, 0.809, 11.829], [6.632, 5.568, 22.956], [5.038, 10.541, 14.59], [3.92, 5.806, 23.056], [6.225, 6.89, 17.402], [4.731, 6.11, 15.329], [7.752, 3.272, 17.059], [9.827, 3.462, 18.921], [4.037, 1.903, 23.095], [7.944, 0.454, 23.098], [2.388, 0.922, 15.057], [2.228, 3.448, 14.95], [9.268, 8.986, 19.264], [3.916, 10.345, 17.466], [6.702, 7.496, 22.269], [1.138, 3.762, 21.486], [4.999, 7.518, 23.489], [10.218, 3.686, 23.075], [6.273, 9.452, 12.149], [7.3, 4.158, 19.861], [0.671, 2.139, 15.276], [4.34, 3.558, 19.726], [0.818, 4.364, 17.639], [7.982, 1.589, 20.789], [9.061, 8.767, 17.303], [9.295, 9.276, 22.891], [2.757, 5.112, 17.243], [3.64, 5.41, 19.279], [0.186, 10.236, 19.838], [0.166, 1.551, 18.889], [7.761, 8.254, 23.662], [8.047, 6.378, 21.125], [8.91, 5.305, 22.649], [5.427, 2.152, 21.662], [4.022, 1.842, 18.773], [2.451, 2.312, 22.014], [4.63, 5.593, 21.241], [1.645, 8.99, 18.021], [2.066, 5.218, 22.493], [2.715, 0.195, 23.255], [8.219, 9.209, 21.18], [6.122, 4.074, 21.507], [5.91, 1.209, 19.122], [3.063, 9.66, 20.915], [2.241, 1.251, 19.529], [9.994, 6.965, 23.135], [3.91, 9.132, 22.725], [6.361, 5.325, 14.059], [1.86, 9.815, 16.256], [4.368, 3.853, 23.57], [5.228, 0.213, 23.215], [7.755, 3.493, 22.554], [7.578, 7.073, 18.749], [10.16, 7.333, 19.778], [8.887, 5.643, 19.435], [9.613, 5.568, 17.484], [9.122, 1.997, 22.432], [8.859, 0.83, 18.421], [-0.058, 0.548, 23.043], [4.499, 7.343, 18.554], [7.588, 2.315, 18.804], [6.564, 0.313, 21.59], [3.128, 8.647, 19.189], [2.445, 7.007, 20.105], [2.613, 7.546, 22.951], [1.424, 0.416, 21.522], [5.051, 3.685, 15.027], [1.03, 7.023, 21.744], [5.535, 8.967, 21.322], [0.11, 2.047, 20.951], [10.211, 5.217, 21.075], [0.572, 8.992, 21.858], [5.252, 5.075, 17.795], [4.265, 8.038, 13.237], [3.59, 2.421, 14.531], [1.152, 2.398, 17.322], [0.696, 8.527, 15.331], [9.66, 1.941, 14.041], [3.443, 7.129, 14.491], [-0.002, 0.324, 16.166], [4.825, 9.701, 12.979], [5.838, 2.168, 11.861], [3.665, 0.148, 12.178], [8.6, 4.538, 16.186], [4.281, 4.367, 16.492], [3.63, 2.812, 12.824], [3.974, 2.658, 17.003], [9.189, 3.329, 13.128], [7.306, 5.793, 16.048], [5.42, 4.705, 12.494], [9.639, 9.236, 15.762], [4.841, 9.663, 16.109], [7.168, 6.992, 13.429], [1.774, 4.44, 19.564], [6.158, 8.694, 16.545], [8.192, 4.288, 14.323], [10.284, 3.948, 15.834]]}, "run_times": ["melt and quench of 2 cells with the learned potential PET-MAD, 64 runs (168 atoms): 2,478 to 6,967 s each on 4 vCPUs (AMD EPYC, Intel Xeon).", "r²SCAN relaxation, 127 runs (168 atoms): 91 to 1,007 s each on 16 vCPUs (AMD EPYC, Intel Xeon).", "HSE06 single point, 4 runs (168 atoms): 656 to 1,028 s each on 16 vCPUs (AMD EPYC, Intel Xeon)."]}